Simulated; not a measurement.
{"formula": "VNi6Cu2", "space_group": "P-62m", "property": "orbital make-up of the electronic states", "method": {"name": "r²SCAN, with Löwdin's projections of the states", "program": "our DFT code", "known_error": "In our tests on 61 crystals, our DFT code and VASP agreed within 0.05 eV on a centre and 1 point on a share nine times in ten, but another choice of orbitals often changes a share by 10 to 60% of itself, and typically moves a centre by 0.1 eV, or by 0.3 for an early metal's d and 0.7 for a metal's p."}, "notes": ["Our DFT code projects the states on free atoms' orbitals, made orthogonal by Löwdin's method, and our own script averages over energy, so counts and shares are approximate.", "A shell's centre is the mean energy of the middle 80% of its filled states, over all its element's atoms, and its marks are the means around their 10% and 90% points. Its count includes its share of the bonds, so a formally empty shell has one too.", "Energies are from the Fermi level, and states are counted down to −12 eV, or −17 for V 3d. A shell may have gaps between its marks, so its centre is a mean and needn't be a level. Weight in a distant band can pull a mark far out, and the centre too.", "Densities of states are of both spins, and are converged to about 5%, except beside narrow peaks and in dips. Those at the Fermi level are averaged over about 0.1 eV, so beside a steep edge they take in its tail.", "The rest of the states lies in shells that aren't named, such as most elements' outer s, or in no orbital, as between the atoms. Most metals' empty p shells aren't projected on, so their neighbours' counts and shares take in part of that weight."], "structure": {"cell": {"a": 6.814, "c": 2.452}, "sites": [["V", "1a", 0, 0, 0], ["Ni", "3f", 0.3489, 0, 0], ["Ni", "3g", 0.6946, 0, 0.5], ["Cu", "2d", "1/3", "2/3", 0.5]], "relaxed_in": "r²SCAN", "starting_structure": "a calculated one from the Alexandria database"}, "values": {"filled_shells": {"V 3d": {"electrons_per_atom": 4.0, "centre_eV": -2.73, "lower_mark_eV": -4.6, "upper_mark_eV": -0.7}, "Ni 3d": {"electrons_per_atom": 8.9, "centre_eV": -1.89, "lower_mark_eV": -3.9, "upper_mark_eV": -0.5}, "Cu 3d": {"electrons_per_atom": 9.7, "centre_eV": -2.96, "lower_mark_eV": -4.3, "upper_mark_eV": -1.2}}, "states_at_the_fermi_level_per_eV_per_atom": 0.65, "mean_states_per_eV_per_atom_in_ranges_from_the_fermi_level": {"−1.5 to 0 eV": 1.96, "−0.3 to 0 eV": 0.94, "0 to 0.3 eV": 0.64, "0 to 1.5 eV": 0.69}, "shares_at_the_fermi_level_percent": {"Ni 3d": 71, "V 3d": 12, "Cu 3d": 5, "the rest": 11}, "states_at_the_fermi_level_per_eV_per_atom_of_its_element": {"V 3d": 0.69, "Ni 3d": 0.7, "Cu 3d": 0.15}}, "ground_state": {"method": "r²SCAN", "program": "our DFT code", "energy_above_hull_meV_per_atom": 117, "magnetic_order": "none"}, "notes_on_the_results": {"notes": ["Within 1.5 eV of the Fermi level the density of states, per eV and atom and averaged over about 0.1 eV, is highest (2.54) at −0.50 eV. It stays above half of that from −2.68 to −0.23 eV, which reaches beyond those 1.5 eV. Within 1.5 eV of the Fermi level it is lowest (0.55) at the upper end of that range."]}, "run_times": {"this_property": ["Our DFT code, r²SCAN single point with density of states (9 atoms, 504 k-points, 3,267-point k-mesh for the density of states): 2.0 min on 4 vCPUs (Intel Xeon)."]}}